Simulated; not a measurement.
{"formula": "VMnSi", "space_group": "P-62m", "property": "magnetic ordering temperature, exchange couplings and magnons", "method": {"name": "r²SCAN linear response, with a classical Monte Carlo", "program": "The DFT code and UppASD 6.0.2"}, "notes": ["The spins are turned slightly, with all the electrons free to relax, and the energy is mapped on E = −Σ J e·e over pairs of unit vectors, so a positive J favours parallel spins.", "The model leaves out anisotropy, which can hold a collinear order against a small gain.", "The Curie–Weiss temperature is much rougher than an ordering temperature, and can have the wrong sign where couplings compete.", "A coupling's neighbours are the number of such pairs that an atom of its first site has, on average.", "The remaining notes are on the crystal's structure and ground state.", "A non-collinear magnetic order, of which none was calculated, may be lower.", "r²SCAN can give a metal moments that are too large, or that the real one lacks, and can choose the wrong order."], "caution": "Some of these results are doubtful; see the notes after them.", "values": {"neel_temperature_K": null, "mean_field_temperature_K": null, "curie_weiss_temperature_K": -1080, "model_keeps_the_order": false, "magnon_bandwidth_meV": null, "mean_spins_with_what_they_induce_μB": {"V": 0.44, "Mn": 2.51}, "chief_couplings": [{"pair": "V–Mn", "distance_Å": 2.69, "neighbours": 0.667, "spins": "parallel", "J_meV": -20.2}, {"pair": "V–Mn", "distance_Å": 2.69, "neighbours": 1.33, "spins": "opposed", "J_meV": -14.6}, {"pair": "V–Mn", "distance_Å": 2.8, "neighbours": 1.33, "spins": "parallel", "J_meV": -18.4}, {"pair": "V–Mn", "distance_Å": 2.8, "neighbours": 2.67, "spins": "opposed", "J_meV": -9.0}, {"pair": "Mn–Mn", "distance_Å": 2.83, "neighbours": 0.667, "spins": "parallel", "J_meV": -91.3}, {"pair": "Mn–Mn", "distance_Å": 2.83, "neighbours": 1.33, "spins": "opposed", "J_meV": -7.1}, {"pair": "Mn–Mn", "distance_Å": 3.28, "neighbours": 1.33, "spins": "parallel", "J_meV": 31.1}, {"pair": "Mn–Mn", "distance_Å": 3.28, "neighbours": 0.667, "spins": "parallel", "J_meV": 21.8}, {"pair": "Mn–Mn", "distance_Å": 4.15, "neighbours": 1.33, "spins": "parallel", "J_meV": -44.6}, {"pair": "Mn–Mn", "distance_Å": 4.15, "neighbours": 2.67, "spins": "opposed", "J_meV": -6.5}, {"pair": "Mn–Mn", "distance_Å": 4.34, "neighbours": 1.33, "spins": "parallel", "J_meV": -22.6}, {"pair": "Mn–Mn", "distance_Å": 4.34, "neighbours": 2.67, "spins": "opposed", "J_meV": -13.3}, {"pair": "Mn–Mn", "distance_Å": 6.96, "neighbours": 1.33, "spins": "parallel", "J_meV": 17.6}, {"pair": "Mn–Mn", "distance_Å": 6.96, "neighbours": 2.67, "spins": "parallel", "J_meV": 1.4}, {"pair": "V–V", "distance_Å": 3.28, "neighbours": 1.33, "spins": "parallel", "J_meV": 5.0}, {"pair": "V–V", "distance_Å": 3.28, "neighbours": 0.667, "spins": "parallel", "J_meV": 1.7}, {"pair": "V–V", "distance_Å": 3.34, "neighbours": 1.33, "spins": "opposed", "J_meV": -2.3}, {"pair": "V–V", "distance_Å": 3.34, "neighbours": 1.33, "spins": "opposed", "J_meV": -1.1}, {"pair": "V–V", "distance_Å": 3.34, "neighbours": 1.33, "spins": "parallel", "J_meV": -0.5}]}, "structure": {"cell": {"a": 6.351, "c": 3.284}, "sites": [["V", "3f", 0.4073, 0, 0], ["Mn", "3g", 0.7423, 0, 0.5], ["Si", "1a", 0, 0, 0], ["Si", "2d", "1/3", "2/3", 0.5]], "relaxed_in": "r²SCAN", "starting_structure": "a calculated one from the Alexandria database"}, "ground_state": {"method": "r²SCAN", "program": "dft", "energy_above_hull_meV_per_atom": 41, "magnetic_order": "antiferromagnetic"}, "notes_on_the_results": {"notes": ["In this calculation it is a metal.", "All of one atom's couplings add up to: V +23.1, Mn +45.2 meV. In such a sum each counts as positive where it favours this order. The model fades them out between 12 and 24 Å, and each sum is of the faded ones, though the chief couplings are given whole. Couplings that aren't listed change these sums markedly. Pairs that the crystal's symmetry relates have different couplings in this order, which no Heisenberg model on a rigid lattice would give. One cause may be that the order strains the cell, so that the pairs' lengths differ from those listed by up to 0.03 Å. The couplings are therefore averaged, and then add up to: V +48.6, Mn +222 meV. In the model, parallel spins lie 179 meV per spin above this order, with the structure held.", "Cooled in UppASD, the model ends in a spiral or canted state, 0.17 meV per spin below this order. That gain is 0.3% of the cooled state's energy. In that state the V–Mn pairs at 2.80 Å that are opposed in this order have a mean cosine of −0.27, and the V–Mn pairs at 2.80 Å that are parallel in this order have a mean cosine of −0.28. That is for the averaged couplings. With those that were calculated, a small turn lowers this order's energy markedly, so a canted state or another order may lie lower.", "In a classical Monte Carlo (UppASD) the cooled state orders at 434 K, against 750 K in mean field. Since that state isn't the collinear order that was calculated, neither of its temperatures is given as a value. Couplings from small turns may not hold so far from the calculated order, so they suggest only that turning some spins would lower it. Pairs with the small moments of V carry 38% of the couplings. Such moments change their size as they turn, which the model leaves out, so the temperatures are rough.", "The response is on a k-mesh of 480 points, with a smearing of 0.1 eV.", "A metal's distant couplings converge slowly. In our test on 142 metals of up to 16 atoms, by the force theorem, a k-mesh 1.5 times as fine, with the couplings faded out by 36 Å, changed the mean-field temperature by a median 1%. It changed those stiffnesses and magnon speeds that we would give as values by a median 3%, and one in ten by over 14%, and it reversed the order's stability against small turns in 9 of the metals.", "The remaining notes are on the crystal's structure and ground state.", "In its magnetic order, a distortion strains the crystal by up to 0.2% and shifts atoms by up to 0.02 Å, which is averaged out in the structure that is given."]}, "run_times": {"this_property": ["r²SCAN single point (18 atoms, 72 k-points, spin-polarised, light settings): 30 s on 4 vCPUs (Intel Xeon).", "r²SCAN single point with exchange couplings (18 atoms, 480 k-points, spin-polarised): 61 min on 60 vCPUs (Intel Xeon).", "UppASD, classical Heisenberg Monte Carlo temperature scan with the model's ground state (12 spins and 18,368 couplings per cell, supercells of some thousands of spins): 24 min on 4 vCPUs (AMD EPYC).", "Together these used 62 vCPU-hours."]}}